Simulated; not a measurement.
{"formula": "La2CuGa10", "space_group": "I4/mmm", "property": "electric field gradients and quadrupole couplings", "method": {"name": "r²SCAN", "program": "dft", "known_error": "In our tests on 74 crystals, 83 quadrupole couplings of various elements lay typically 10% from the measured ones, and within 25% four times in five, though small ones can be far off."}, "notes": ["The gradients are for atoms at rest. Vzz is the tensor's principal value of largest size. A coupling is the size of eQVzz/h, for the isotope's tabulated quadrupole moment Q (Stone, IAEA, INDC(NDS)-0833, 2021). A site's number counts its element's sites in the structure's order."], "caution": "Some of these results are doubtful; see the notes after them.", "values": {"sites": {"La": {"Vzz_1e21_V_per_m2": 2.21, "asymmetry": 0.0, "isotope": "139La", "quadrupole_coupling_size_MHz": 11.0, "highest_NQR_line_MHz": 2.35}, "Cu": {"Vzz_1e21_V_per_m2": 0.49, "asymmetry": 0.0, "Vzz_axis": "along c", "isotope": "63Cu", "quadrupole_coupling_size_MHz": 2.62, "highest_NQR_line_MHz": 1.31}, "Ga1": {"Vzz_1e21_V_per_m2": -6.11, "asymmetry": 0.0, "isotope": "69Ga", "quadrupole_coupling_size_MHz": 25.3, "highest_NQR_line_MHz": 12.6}, "Ga2": {"Vzz_1e21_V_per_m2": -0.89, "asymmetry": 0.0, "isotope": "69Ga", "quadrupole_coupling_size_MHz": 3.7, "highest_NQR_line_MHz": 1.85}, "Ga3": {"Vzz_1e21_V_per_m2": -0.92, "asymmetry": 0.0, "isotope": "69Ga", "quadrupole_coupling_size_MHz": 3.81, "highest_NQR_line_MHz": 1.9}, "Ga4": {"Vzz_1e21_V_per_m2": -5.73, "asymmetry": 0.91, "isotope": "69Ga", "quadrupole_coupling_size_MHz": 23.7, "highest_NQR_line_MHz": 13.4}}}, "structure": {"cell": {"a": 4.426, "c": 25.599}, "sites": [["La", "4e", 0, 0, 0.1452], ["Cu", "2a", 0, 0, 0], ["Ga", "4d", 0, 0.5, 0.25], ["Ga", "4e", 0, 0, 0.3027], ["Ga", "4e", 0, 0, 0.3982], ["Ga", "8g", 0, 0.5, 0.0496]], "relaxed_in": "r²SCAN", "starting_structure": "a guess, made by putting other elements into another crystal's structure, and relaxing or resizing it with learned potentials"}, "ground_state": {"method": "r²SCAN", "program": "dft", "energy_above_hull_meV_per_atom": 0, "magnetic_order": "none"}, "notes_on_the_results": {"notes": ["At Cu, a coarser mesh of k-points changes the gradient by 14%.", "By Löwdin's projections, Cu's d orbitals hold 9.68 electrons, and dxy + dx²−y² − (dxz + dyz)/2 − dz² is −0.01, with z along the axis of Vzz. These counts move charge from anions to cations, so they compare only between sites with like neighbours, and to about 0.03 electron. A positive imbalance makes Vzz more positive, but uneven p orbitals, which aren't counted, often outweigh it.", "At La, Ga1, Ga2, Ga3 and Ga4, a coarser mesh of k-points may change the gradient by up to a quarter, or by 0.04 × 10²¹ V/m² where it is small.", "Where the asymmetry is near 1, Vzz's sign and axis say little."]}, "run_times": {"this_property": ["r²SCAN single point with electric field gradients (13 atoms, 800 k-points): 15 s on 16 vCPUs (AMD EPYC).", "r²SCAN single point with electric field gradients (13 atoms, 400 k-points): 28 s on 4 vCPUs (AMD EPYC).", "r²SCAN single point (13 atoms, 400 k-points): 43 s on 4 vCPUs (AMD EPYC).", "Together these used 8.7 vCPU-minutes."]}}